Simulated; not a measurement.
{"formula": "RbCdB3O6", "space_group": "C2/c", "property": "band gap", "method": {"name": "HSE06, without phonons or spin–orbit coupling, but for the values that name the coupling", "program": "dft", "known_error": "In our tests on crystals other than halides to which it gave 4 to 6 eV, HSE06 missed 14 measured band gaps by 0.4 eV on average, nearly always too narrow, and 28 edges of absorption by as much, either way."}, "notes": ["HSE06's band edges were sought on its k-mesh, at points where the ground state's bands lie at or near their edges, and where its own levels pointed to a narrower gap. So a place that symmetry doesn't fix is usually taken from those bands, and is only rough.", "Coordinates of k are in the reciprocal axes of the conventional cell."], "structure": {"cell": {"a": 7.409, "b": 13.36, "c": 12.627, "beta": 106.34}, "sites": [["Rb", "8f", 0.1884, 0.0059, 0.3702], ["Cd", "8f", 0.1697, 0.3231, 0.8775], ["B", "8f", 0.0091, 0.3224, 0.4111], ["B", "8f", 0.2342, 0.442, 0.3726], ["B", "8f", 0.2354, 0.2374, 0.6592], ["O", "8f", 0.0774, 0.4198, 0.4099], ["O", "8f", 0.1068, 0.2451, 0.3781], ["O", "8f", 0.1425, 0.3136, 0.6877], ["O", "8f", 0.1469, 0.3067, 0.0584], ["O", "8f", 0.1801, 0.1382, 0.6659], ["O", "8f", 0.1964, 0.0331, 0.1249]], "relaxed_in": "r²SCAN", "starting_structure": "a calculated one from the Materials Project"}, "values": {"band_gap_eV": 5.51, "gap_type": "indirect", "valence_top_at": "near k = (0.3, 0, −0.58)", "conduction_bottom_at": "Γ", "least_direct_gap_eV": 5.58, "least_direct_gap_at": "Γ", "band_gap_with_spin_orbit_eV": 5.51}, "ground_state": {"method": "r²SCAN", "program": "dft", "energy_above_hull_meV_per_atom": 11, "band_gap_eV": 4.33, "magnetic_order": "none"}, "notes_on_the_results": {"notes": ["Spin–orbit coupling doesn't change the gap in r²SCAN on this structure, and so is taken not to change HSE06's."]}, "run_times": {"this_property": ["HSE06 single point with band energies (44 atoms, 12 k-points, bands at 4 k-points): 43 s on 16 vCPUs (AMD EPYC).", "r²SCAN+SOC single point with band energies (44 atoms, 18 k-points, with a search for the band edges over many further k-points): 31 s on 16 vCPUs (AMD EPYC).", "Together these used 20 vCPU-minutes.", "Of these, the runs added for a study of the band edges with spin–orbit coupling (methods run: r²SCAN+SOC) used 8.3 vCPU-minutes.", "A calculation may also rest on runs that weren't added for it."]}}